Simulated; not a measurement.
{"formula": "Li2MnV(PO4)2(OH)2", "space_group": "P-1", "property": "altermagnetism and spin splitting", "method": {"name": "r²SCAN+U (U = 1.7 eV on Mn and 1 eV on V)", "program": "dft", "known_error": "Its classing of a given order agreed with a second analysis for all 137 antiferromagnets in our tests, so it is as sure as the calculated order and structure."}, "notes": ["These values belong to the calculated collinear order, which may well not be the real one, and another order would have others.", "The remaining notes are on the crystal's structure and ground state.", "In our tests on oxides, the gap in r²SCAN with a U missed measured ones by 0.5 eV on average, and was about as often too wide as too narrow.", "r²SCAN+U can choose the wrong magnetic order, or give one to a crystal that really has none."], "caution": "The crystal's structure or ground state is in some doubt; see the notes after the results.", "structure": {"cell": {"a": 5.148, "b": 5.372, "c": 7.215, "alpha": 104.64, "beta": 110.49, "gamma": 99.29}, "sites": [["Li", "2i", 0.2498, 0.6063, 0.1756], ["Mn", "1a", 0, 0, 0], ["V", "1b", 0, 0, 0.5], ["H", "2i", 0.36, 0.0679, 0.3412], ["P", "2i", 0.3244, 0.6325, 0.769], ["O", "2i", 0.117, 0.6377, 0.8771], ["O", "2i", 0.1611, 0.9529, 0.2713], ["O", "2i", 0.2688, 0.794, 0.6171], ["O", "2i", 0.3135, 0.3434, 0.6535], ["O", "2i", 0.3614, 0.2486, 0.0646]], "relaxed_in": "r²SCAN+U (U = 1.7 eV on Mn and 1 eV on V)", "starting_structure": "a calculated one from the Materials Project"}, "values": {"is_altermagnet": false, "largest_spin_moment_within_a_sphere_μB": 3.42}, "ground_state": {"method": "r²SCAN+U", "program": "dft", "energy_above_hull_meV_per_atom": 10, "magnetic_order": "antiferromagnetic", "kind_of_order_is_decided_in_this_method": false}, "notes_on_the_results": {"notes": ["In the calculated order, spins are parallel out to 3.61 Å, and opposed in all of the Mn–Mn pairs at 5.15 Å and in all of the V–V pairs at 5.15 Å. The real crystal's pattern can be another.", "It isn't an altermagnet, since a translation takes one spin's atoms to the other's, which makes the two spins' bands the same at every k-point. None of the orders that were searched is one.", "The remaining notes are on the crystal's structure and ground state.", "The magnetic order is undecided, since the lowest states are too close to rank with confidence.", "The gap depends on the order: in r²SCAN+U and on the same k-points, another state, with a net moment of 6.0 μB per formula unit, has a gap that is 0.15 eV narrower."]}}